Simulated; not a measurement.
{"formula": "K2SeS2", "space_group": "Cmc2_1", "property": "electric field gradients and quadrupole couplings", "method": {"name": "r²SCAN+rVV10", "program": "dft", "known_error": "In our tests on 74 crystals, 83 quadrupole couplings of various elements lay typically 10% from the measured ones, and within 25% four times in five, though small ones can be far off."}, "notes": ["The gradients are for atoms at rest. Vzz is the tensor's principal value of largest size. A coupling is the size of eQVzz/h, for the isotope's tabulated quadrupole moment Q (Stone, IAEA, INDC(NDS)-0833, 2021). A site's number counts its element's sites in the structure's order.", "The remaining notes are on the crystal's structure and ground state.", "The gap in r²SCAN+rVV10 is typically 20 to 30% too narrow, by our tests."], "structure": {"cell": {"a": 7.349, "b": 9.961, "c": 7.395}, "sites": [["K", "4a", 0, 0.0753, 0], ["K", "4a", 0, 0.3955, 0.2104], ["Se", "4a", 0, 0.2872, 0.6611], ["S", "8b", 0.2374, 0.3417, 0.8372]], "relaxed_in": "r²SCAN+rVV10", "starting_structure": "a calculated one, made by putting other elements into a structure from the Materials Project or the Crystallography Open Database and relaxing it with the learned potential PET-OMat"}, "values": {"sites": {"K1": {"Vzz_1e21_V_per_m2": 0.85, "asymmetry": 0.14, "Vzz_axis": "at 54° to its shortest bond (to S)", "isotope": "39K", "quadrupole_coupling_size_MHz": 1.23, "highest_NQR_line_MHz": 0.618}, "K2": {"Vzz_1e21_V_per_m2": -0.84, "asymmetry": 0.24, "Vzz_axis": "at 22° to its shortest bond (to Se)", "isotope": "39K", "quadrupole_coupling_size_MHz": 1.22, "highest_NQR_line_MHz": 0.617}, "Se": {"Vzz_1e21_V_per_m2": -65.3, "asymmetry": 0.33}, "S": {"Vzz_1e21_V_per_m2": 25.3, "asymmetry": 0.04, "isotope": "33S", "quadrupole_coupling_size_MHz": 42.4, "highest_NQR_line_MHz": 21.2}}}, "ground_state": {"method": "r²SCAN+rVV10", "program": "dft", "energy_above_hull_meV_per_atom": 0, "magnetic_order": "none"}, "run_times": {"this_property": ["r²SCAN+rVV10 single point with electric field gradients (10 atoms, 144 k-points): 48 s on 4 vCPUs (Intel Xeon)."]}}